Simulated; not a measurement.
{"formula": "Rb3TlNp2Te6", "space_group": "C2/m", "property": "orbital make-up of the electronic states", "method": {"name": "r²SCAN+rVV10, with Löwdin's projections of the states", "program": "our DFT code", "known_error": "In our tests on 61 crystals, our DFT code and VASP agreed within 0.05 eV on a centre and 1 point on a share nine times in ten, but another choice of orbitals often changes a share by 10 to 60% of itself, and typically moves a centre by 0.1 eV, or by 0.3 for an early metal's d and 0.7 for a metal's p."}, "notes": ["Our DFT code projects the states on free atoms' orbitals, made orthogonal by Löwdin's method, and our own script averages over energy, so counts and shares are approximate.", "A shell's centre is the mean energy of the middle 80% of its filled states, over all its element's atoms, and its marks are the means around their 10% and 90% points. Its count includes its share of the bonds, so a formally empty shell has one too.", "In reality the 5f states of Np are much changed by spin–orbit coupling and by correlation, which are left out, so their figures are only a rough guide.", "Densities of states are of both spins, and are converged to about 5%, except beside narrow peaks and in dips. Those at the Fermi level are averaged over about 0.1 eV, so beside a steep edge they take in its tail.", "The empty d shell of Rb isn't projected on, though those of Ca, Sr and Ba are. So the other atoms' figures take in part of that weight, and can read up to about a fifth higher than they would beside one of those three.", "The rest of the states lies in shells that aren't named, such as most elements' outer s, or in no orbital, as between the atoms. Most metals' empty p shells aren't projected on, so their neighbours' counts and shares take in part of that weight.", "The d shell of Np is wide enough to take in part of the neighbours' states, so its weight in the filled states and at the Fermi level can be too high.", "These states are calculated without spin–orbit coupling, which would split Rb 4p, Te 5p and Tl 6p.", "The remaining notes are on the crystal's structure and ground state.", "A partly filled 5f shell has several states in r²SCAN, and a calculation can end in one that is up to 0.1 eV per atom above the lowest, with another gap and another ranking of the magnetic orders. In our tests, r²SCAN's volumes for metals with moments on uranium, plutonium or americium ran from 6% too small to 15% too large.", "The ground state's moments on neptunium are the spins alone, without the orbital moments that spin–orbit coupling brings. The real moments on neptunium, and their order, may be quite different, and in many such metals they vanish.", "DFT can miss strong correlation in the 5f bands of neptunium, so the real states at the Fermi level may be quite different.", "The ground state's two gaps alone don't show whether spin–orbit coupling has inverted the bands.", "r²SCAN+rVV10 can give a metal moments that are too large, or that the real one lacks, and can choose the wrong order."], "caution": "The crystal's structure or ground state is in some doubt; see the notes after the results.", "values": {"filled_shells": {"Rb 4p": {"electrons_per_atom": 6.0, "centre_eV": -11.25, "lower_mark_eV": -11.4, "upper_mark_eV": -10.8}, "Tl 6s": {"electrons_per_atom": 1.9, "centre_eV": -4.26, "lower_mark_eV": -5.8, "upper_mark_eV": -0.3}, "Tl 6p": {"electrons_per_atom": 1.2, "centre_eV": null, "lower_mark_eV": null, "upper_mark_eV": -1.3}, "Np 6d": {"electrons_per_atom": 2.2, "centre_eV": null, "lower_mark_eV": null, "upper_mark_eV": -0.9}, "Np 5f": {"electrons_per_atom": 4.0, "centre_eV": -0.86, "lower_mark_eV": -1.6, "upper_mark_eV": -0.4}, "Te 5s": {"electrons_per_atom": 1.7, "centre_eV": -10.09, "lower_mark_eV": -11.0, "upper_mark_eV": -9.3}, "Te 5p": {"electrons_per_atom": 4.6, "centre_eV": -1.64, "lower_mark_eV": -2.8, "upper_mark_eV": -0.6}}, "states_at_the_fermi_level_per_eV_per_atom": 0.26, "mean_states_per_eV_per_atom_in_ranges_from_the_fermi_level": {"−1.5 to 0 eV": 1.2, "−0.3 to 0 eV": 0.4, "0 to 0.3 eV": 0.17, "0 to 1.5 eV": 0.39}, "shares_at_the_fermi_level_percent": {"Te 5p": 51, "Np 5f": 22, "Tl 6s": 15, "Np 6d": 8, "Te 5s": 1, "the rest": 3}, "states_at_the_fermi_level_per_eV_per_atom_of_its_element": {"Tl 6s": 0.46, "Tl 6p": 0.012, "Np 6d": 0.12, "Np 5f": 0.33, "Te 5s": 0.005, "Te 5p": 0.26}}, "structure": {"cell": {"a": 8.014, "b": 13.83, "c": 8.806, "beta": 107.46}, "sites": [["Rb", "2a", 0, 0, 0], ["Rb", "4g", 0, 0.3442, 0], ["Tl", "2d", 0, 0.5, 0.5], ["Np", "4h", 0, 0.168, 0.5], ["Te", "4i", 0.21, 0, 0.7011], ["Te", "8j", 0.2513, 0.1791, 0.2931]], "relaxed_in": "r²SCAN+rVV10", "starting_structure": "a calculated one from the Alexandria database"}, "ground_state": {"method": "r²SCAN+rVV10", "program": "our DFT code", "energy_above_hull_meV_per_atom": 39, "magnetic_order": "ferromagnetic", "kind_of_order_is_decided_in_this_method": false}, "notes_on_the_results": {"notes": ["Part of Tl 6p lies far down, among the s bands, which pull its lower mark down to −10.2 eV, and can pull its centre too, which comes out at −3.36 eV, so neither is given as a value.", "Part of Np 6d lies far down, among the s bands, which pull its lower mark down to −10.0 eV, and can pull its centre too, which comes out at −2.86 eV, so neither is given as a value.", "Energies are from the Fermi level, and states are counted down to −12 eV, or −17 for Rb 4p, Tl 6s, Tl 6p, Np 6d, Te 5s and Te 5p. A shell may have gaps between its marks, so its centre is a mean and needn't be a level. Weight in a distant band can pull a mark far out, and the centre too.", "Within 1.5 eV of the Fermi level the density of states, per eV and atom and averaged over about 0.1 eV, is highest (1.79) at −0.60 eV. It stays above half of that from −2.38 to −0.43 eV, which reaches beyond those 1.5 eV. Unaveraged, it is under 0.002, as in a gap or a very light band, from about +0.73 to +1.23 eV.", "The remaining notes are on the crystal's structure and ground state.", "The magnetic order is undecided, since the lowest states are too close to rank with confidence."]}, "run_times": {"this_property": ["Our DFT code, r²SCAN+rVV10 single point with density of states (12 atoms, 180 k-points, 800-point k-mesh for the density of states, spin-polarised): 6.2 min on 16 vCPUs (Intel Xeon)."]}}